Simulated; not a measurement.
{"formula": "K5InMo4O16", "space_group": "C2/c", "property": "spin–orbit splittings at the band edges", "method": {"name": "r²SCAN with spin–orbit coupling", "program": "dft", "known_error": "In our tests on 11 semiconductors with no atom heavier than tellurium, r²SCAN's split-off energies were typically 5% under the measured ones (in Carrier and Wei, arXiv:cond-mat/0403409), while its gaps are usually too narrow, and its spin splittings have had only one test against measurement (Sakano et al., arXiv:1205.3005)."}, "notes": ["The bands, and so the gap, were made self-consistent with spin–orbit coupling, with no atom moved.", "The crystal has an inversion, which with time reversal keeps every level twofold, so no band's spins are split.", "Coordinates of k are in the reciprocal axes of the conventional cell.", "The remaining notes are on the crystal's structure and ground state.", "A measured crystal that otherwise matches it is reported with a distortion to a lower symmetry, which the calculated one lacks.", "In a wide-gap oxide of Ti, V, Nb, Ta, Mo or W, the gap in r²SCAN is typically 0 to 15% below the measured edge of absorption, by our tests."], "structure": {"cell": {"a": 14.614, "b": 12.091, "c": 10.491, "beta": 113.82}, "sites": [["K", "4e", 0, 0.1082, 0.25], ["K", "8f", 0.2067, 0.3706, 0.5704], ["K", "8f", 0.2191, 0.099, 0.0646], ["In", "4e", 0, 0.6143, 0.25], ["Mo", "8f", 0.088, 0.3666, 0.1342], ["Mo", "8f", 0.1034, 0.1344, 0.659], ["O", "8f", 0.0213, 0.0943, 0.9198], ["O", "8f", 0.0294, 0.3147, 0.4], ["O", "8f", 0.0948, 0.3997, 0.9703], ["O", "8f", 0.1062, 0.4919, 0.2347], ["O", "8f", 0.1074, 0.272, 0.7341], ["O", "8f", 0.1548, 0.1327, 0.534], ["O", "8f", 0.1701, 0.0345, 0.7856], ["O", "8f", 0.1747, 0.2633, 0.2196]], "relaxed_in": "r²SCAN", "starting_structure": "a measured one from the Crystallography Open Database"}, "values": {"r²SCAN_gap_without_the_coupling_eV": 3.99, "r²SCAN_gap_with_the_coupling_eV": 3.99, "valence_top_at": "zone-boundary point k = (1, 0, 0)", "conduction_bottom_at": "zone-boundary point k = (1, 0, 0)", "valence_spin_splitting_meV": 0, "valence_spin_splitting_coefficient_α_eV_Å": 0, "conduction_spin_splitting_meV": 0, "conduction_spin_splitting_coefficient_α_eV_Å": 0}, "ground_state": {"method": "r²SCAN", "program": "dft", "energy_above_hull_meV_per_atom": 0, "magnetic_order": "none"}, "notes_on_the_results": {"notes": ["Without the coupling, neither edge is a threefold level that lies clear of the other bands, so no split-off energy is given.", "The remaining notes are on the crystal's structure and ground state.", "The crystal's relaxation began in space group Cc with 52 atoms in the primitive cell, and ended within 0.03 Å of the higher symmetry of space group C2/c."]}, "run_times": {"this_property": ["r²SCAN+SOC single point with band energies (52 atoms, 12 k-points, with a search for the band edges over many further k-points): 78 s on 16 vCPUs (AMD EPYC)."]}}